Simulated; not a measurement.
{"formula": "KAgF4", "space_group": "I4/mcm", "property": "orbital make-up of the electronic states", "method": {"name": "r²SCAN, with Löwdin's projections of the states", "program": "our DFT code", "known_error": "In our tests on 61 crystals, our DFT code and VASP agreed within 0.05 eV on a centre and 1 point on a share nine times in ten, but another choice of orbitals often changes a share by 10 to 60% of itself, and typically moves a centre by 0.1 eV, or by 0.3 for an early metal's d and 0.7 for a metal's p."}, "notes": ["Our DFT code projects the states on free atoms' orbitals, made orthogonal by Löwdin's method, and our own script averages over energy, so counts and shares are approximate.", "A shell's centre is the mean energy of the middle 80% of its filled states, over all its element's atoms, and its marks are the means around their 10% and 90% points. Its count includes its share of the bonds, so a formally empty shell has one too.", "What a shell has below the lowest energy that is counted, as in the 2s bands of N, O and F, is left out, so its count can be short.", "Energies are from the valence-band top, and states are counted down to −12 eV, or −17 for K 3p. A shell may have gaps between its marks, so its centre is a mean and needn't be a level. Weight in a distant band can pull a mark far out, and the centre too.", "The shares of the highest filled and the lowest empty state are means over any states that are degenerate with them. Those within 0.3 eV can differ, since a flatter band nearby can outweigh that state.", "The rest of the states lies in shells that aren't named, such as most elements' outer s, or in no orbital, as between the atoms. Most metals' empty p shells aren't projected on, so their neighbours' counts and shares take in part of that weight.", "The remaining notes are on the crystal's structure and ground state.", "In our tests on oxides and fluorides of Cu or Ag that is beyond divalent, the gap in r²SCAN was typically 45 to 65% narrower than HSE06's, which may itself be too wide."], "values": {"filled_shells": {"K 3p": {"electrons_per_atom": 6.0, "centre_eV": -9.25, "lower_mark_eV": -9.3, "upper_mark_eV": -9.2}, "Ag 4d": {"electrons_per_atom": 8.9, "centre_eV": -2.84, "lower_mark_eV": -5.0, "upper_mark_eV": -0.3}, "F 2p": {"electrons_per_atom": 5.6, "centre_eV": -1.79, "lower_mark_eV": -4.3, "upper_mark_eV": -0.4}}, "shares_within_0.3_eV_of_the_valence_band_top_percent": {"F 2p": 63, "Ag 4d": 35, "the rest": 2}, "shares_within_0.3_eV_of_the_conduction_band_bottom_percent": {"F 2p": 53, "Ag 4d": 44, "the rest": 3}, "shares_of_the_highest_filled_state_percent": {"F 2p": 62, "Ag 4d": 36, "the rest": 2}, "shares_of_the_lowest_empty_state_percent": {"F 2p": 52, "Ag 4d": 44, "the rest": 4}}, "structure": {"cell": {"a": 5.821, "c": 11.643}, "sites": [["K", "4a", 0, 0, 0.25], ["Ag", "4d", 0, 0.5, 0], ["F", "16l", 0.1679, 0.6679, 0.1146]], "relaxed_in": "r²SCAN", "starting_structure": "a measured one from the Crystallography Open Database"}, "ground_state": {"method": "r²SCAN", "program": "our DFT code", "energy_above_hull_meV_per_atom": 0, "magnetic_order": "none"}, "notes_on_the_results": {"notes": ["The highest energy at which K 3p holds most of the states is −9.17 eV, and the next band begins 3.70 eV above that."]}, "run_times": {"this_property": ["Our DFT code, r²SCAN single point with density of states (12 atoms, 5×5×5 k-mesh, 11×11×11 k-mesh for the density of states): 11 s on 16 vCPUs (AMD EPYC)."]}}